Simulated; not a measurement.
{"material": "AuSn with Ga on 4 of 10 Sn sites", "family": "alloyed compounds of solder joints and wire bonds", "design": {"compound": "AuSn", "pad_additive": "none", "pad_percent": 20, "solder_additive": "Ga", "solder_percent": 40}, "formula": "Au5Sn3Ga2", "started_from": "a measured structure of the plain compound (Zeitschrift für Physikalische Chemie, Abteilung B: Chemie der Elementarprozesse, Aufbau der Materie 14, 91, 1931; Crystallography Open Database 1510301)", "space_group_of_that_start": "P6_3/mmc", "method": "r²SCAN, at 0 K, with the cell and atoms relaxed and without spin–orbit coupling", "check_against_measurements": {"summary": "For plain compounds the change of volume passed its check against diffraction, where differences between two missed by 1.6 percentage points (root mean square, 106 crystals), or 2.1 for those of Fe and Co (19). So did an additive's effect on it in alloys without Fe or Co, missing by 0.8 in 10 series. The heat was compared with calorimetry on 52 crystals, and on 11 additions, whose effects it missed by 3.7 kJ for each mole of atoms, against a bar of 2.5, and the energy above rivals is unchecked.", "properties": {"change of volume": {"bar": "missed, with an error in an additive's effect of 1.01 percentage points in alloys with Fe or Co, the only ones that missed, against a bar of 1 and 1.7 for predicting no change", "least_change_taken_as_resolved": "2.2 percentage points"}, "heat of reaction": {"bar": "missed, with an error in a change of 11 kJ for each mole of atoms, against a bar of 8 and 27 for predicting no change", "least_change_taken_as_resolved": "11.1 kJ/mol of atoms"}}}, "warnings": "The compound is in the lowest of the ordered structures that were tried, which isn't always the one that is known, and it may form only when hot or under pressure. Most measured compounds of Cu, Ni, Fe and Co give out more heat than is calculated, so a positive heat needn't mean that one doesn't form. The rivals are the elements and a list of binary compounds, calculated in the same way, with no solid solutions or ternary compounds. Phonons aren't tested.", "volume_change_on_forming_from_the_solid_elements_percent": 1.8, "heat_of_formation_kJ_per_mole_of_atoms": -17.69, "energy_above_its_rivals_kJ_per_mole_of_atoms": 1.9, "rivals_lowest_mixture_by_shares_of_the_atoms": {"AuGa": 0.4, "AuSn": 0.6}, "largest_move_of_an_atom_on_relaxing_angstrom": 0.3, "largest_strain_of_the_cells_shape_percent": 3.2, "passes_the_test_of_stability": true, "test_of_stability": "On relaxing, no atom moves by over 0.6 Å and the cell's shape strains by at most 12%. The crystal also lies at most 5 kJ for each mole of atoms above its rivals, or, if the compound without additives already lies above its own rivals, at most 5 kJ more than that.", "volume_cubic_angstrom_per_atom": 21.251, "density_g_per_cm3": 11.568, "structure_before_relaxing": {"cell_angstrom": [[8.3906, -3.6879, 0.0], [8.3906, 3.6879, 0.0], [-0.2858, 0.0, 6.9031]], "symbols": ["Au", "Au", "Ga", "Ga", "Au", "Au", "Sn", "Ga", "Au", "Au", "Ga", "Sn", "Au", "Au", "Sn", "Sn", "Au", "Au", "Sn", "Sn"], "fractional_positions": [[0.0, 0.5, 0.5], [0.1, 0.6, 0.2], [0.78333, 0.61667, 0.15], [0.21667, 0.38333, 0.85], [0.4, 0.9, 0.3], [0.5, -0.0, 0.0], [0.18333, 0.01667, 0.95], [0.61667, 0.78333, 0.65], [0.6, 0.1, 0.7], [0.7, 0.2, 0.4], [0.38333, 0.21667, 0.35], [0.81667, 0.98333, 0.05], [0.8, 0.3, 0.1], [0.9, 0.4, 0.8], [0.58333, 0.41667, 0.75], [0.01667, 0.18333, 0.45], [0.2, 0.7, 0.9], [0.3, 0.8, 0.6], [0.98333, 0.81667, 0.55], [0.41667, 0.58333, 0.25]]}, "structure_after_relaxing": {"cell_angstrom": [[8.4547, -3.5989, -0.1691], [8.4547, 3.5989, -0.1691], [-0.4274, 0.0, 6.9927]], "symbols": ["Au", "Au", "Ga", "Ga", "Au", "Au", "Sn", "Ga", "Au", "Au", "Ga", "Sn", "Au", "Au", "Sn", "Sn", "Au", "Au", "Sn", "Sn"], "fractional_positions": [[0.0, 0.5, 0.5], [0.1097, 0.56426, 0.17869], [0.78592, 0.61469, 0.16107], [0.21408, 0.38531, 0.83893], [0.43574, 0.8903, 0.32131], [0.5, 0.0, 0.0], [0.18864, 0.01579, 0.96054], [0.61469, 0.78592, 0.66107], [0.56426, 0.1097, 0.67869], [0.69488, 0.19679, 0.39524], [0.38531, 0.21408, 0.33893], [0.81136, 0.98421, 0.03946], [0.80321, 0.30512, 0.10476], [0.8903, 0.43574, 0.82131], [0.59014, 0.40986, 0.75], [0.01579, 0.18864, 0.46054], [0.19679, 0.69488, 0.89524], [0.30512, 0.80321, 0.60476], [0.98421, 0.81136, 0.53946], [0.40986, 0.59014, 0.25]]}, "additives_sites": "One ordered arrangement, the lowest that the learned potential PET-MAD found on relaxing candidates. It also gave the starting volume.", "unused_percentage": "Where the design's additive is \"none\", nothing is added, and the percentage beside it has no effect.", "run_times": ["search of arrangements with the learned potential PET-MAD (20 atoms): 57 s on 16 vCPUs (Intel Xeon).", "r²SCAN relaxation of the cell, 2 runs (20 atoms): 364 s each on 16 vCPUs (AMD EPYC, Intel Xeon).", "r²SCAN bands in the DFT code (20 atoms): 141 s on 16 vCPUs (Intel Xeon)."]}